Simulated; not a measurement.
{"formula": "NiPt", "space_group": "P-1", "property": "electric field gradients and quadrupole couplings", "method": {"name": "r²SCAN", "program": "our DFT code", "known_error": "These runs use our DFT code's usual PAW data, as the ground state did."}, "notes": ["The gradients are for atoms at rest. Vzz is the tensor's principal value of largest size. A coupling is the size of eQVzz/h, for the isotope's tabulated quadrupole moment Q (Stone, IAEA, INDC(NDS)-0833, 2021). A site's number counts its element's sites in the structure's order.", "Spin–orbit coupling is left out, which can move the gradients at and beside Pt. In our tests it moved some heavy elements' by next to nothing, and Bi's in Bi₂Se₃ by over half.", "The gradients are those of the magnetic state, whose order, uneven filling of the orbitals or slight distortion can give a site a gradient or an asymmetry that the structure's symmetry forbids. Where it makes a site's atoms differ, the largest is given. An NQR line leaves out the hyperfine field of that order, which would split it.", "The remaining notes are on the crystal's structure and ground state.", "r²SCAN can give a metal moments that are too large, or that the real one lacks, and can choose the wrong order."], "caution": "Some of these results are doubtful; see the notes after them.", "values": {"sites": {"Ni1": {"Vzz_1e21_V_per_m2": -1.27, "asymmetry": 0.97, "isotope": "61Ni", "quadrupole_coupling_size_MHz": 4.99, "highest_NQR_line_MHz": 2.86}, "Ni2": {"Vzz_1e21_V_per_m2": -2.16, "asymmetry": 0.87, "isotope": "61Ni", "quadrupole_coupling_size_MHz": 8.47, "highest_NQR_line_MHz": 4.74}, "Ni3": {"Vzz_1e21_V_per_m2": -2.31, "asymmetry": 0.06, "isotope": "61Ni", "quadrupole_coupling_size_MHz": 9.03, "highest_NQR_line_MHz": 4.52}, "Pt1": {"Vzz_1e21_V_per_m2": 6.73, "asymmetry": 0.64, "Vzz_axis": "at 43° to its shortest bond (to Ni)"}, "Pt2": {"Vzz_1e21_V_per_m2": -5.02, "asymmetry": 0.63, "Vzz_axis": "at 71° to its shortest bond (to Ni)"}, "Pt3": {"Vzz_1e21_V_per_m2": -2.2, "asymmetry": 0.84, "Vzz_axis": "at 68° to its shortest bond (to Ni)"}, "Pt4": {"Vzz_1e21_V_per_m2": 3.75, "asymmetry": 0.3, "Vzz_axis": "at 35° to its shortest bond (to Ni)"}}}, "structure": {"cell": {"a": 4.564, "b": 5.328, "c": 7.037, "alpha": 68.3, "beta": 89.5, "gamma": 89.81}, "sites": [["Ni", "2i", 0.1644, 0.0896, 0.3297], ["Ni", "2i", 0.3331, 0.6626, 0.6675], ["Ni", "2i", 0.4992, 0.2539, 0.0025], ["Pt", "1a", 0, 0, 0], ["Pt", "1c", 0, 0.5, 0], ["Pt", "2i", 0.1753, 0.5822, 0.3307], ["Pt", "2i", 0.3384, 0.145, 0.6597]], "relaxed_in": "r²SCAN", "starting_structure": "a calculated one from the Alexandria database"}, "ground_state": {"method": "r²SCAN", "program": "our DFT code", "energy_above_hull_meV_per_atom": 43, "magnetic_order": "ferromagnetic"}, "notes_on_the_results": {"notes": ["At Pt1, a coarser mesh of k-points changes the gradient by 6%.", "At Pt2, a coarser mesh of k-points changes the gradient by 8%.", "At Pt3, a coarser mesh of k-points changes the gradient by 15%.", "At Pt4, a coarser mesh of k-points changes the gradient by 6%.", "By Löwdin's projections in our DFT code, Pt1's d orbitals hold 9.01 electrons, and dxy + dx²−y² − (dxz + dyz)/2 − dz² is −0.06, with z along the axis of Vzz; Pt2's d orbitals hold 9.02 electrons, and dxy + dx²−y² − (dxz + dyz)/2 − dz² is +0.08, with z along the axis of Vzz; Pt4's d orbitals hold 9.04 electrons, and dxy + dx²−y² − (dxz + dyz)/2 − dz² is −0.04, with z along the axis of Vzz. These counts move charge from anions to cations, so they compare only between sites with like neighbours, and to about 0.03 electron. A positive imbalance makes Vzz more positive, but uneven p orbitals, which aren't counted, often outweigh it.", "The gradient at Pt1, Pt2, Pt3 and Pt4 is what is left of large parts that cancel.", "The gradient at Ni1, Ni2 and Ni3 is less sure than the known error says. In our repeats of gradients over 0.3 × 10²¹ V/m² that passed our other checks, our DFT code's and VASP's sizes differed by over a quarter at 17 of 48 sites of Ni, against 4% of the sites of most other elements.", "At Ni1, Ni2 and Ni3, a coarser mesh of k-points may change the gradient by up to a quarter, or by 0.04 × 10²¹ V/m² where it is small.", "We haven't compared a gradient at Pt1, Pt2, Pt3 and Pt4 with measurement, so the known error doesn't cover it.", "Where the asymmetry is near 1, Vzz's sign and axis say little.", "The remaining notes are on the crystal's structure and ground state.", "The crystal lies 43 meV per atom above another structure of this formula, one from the Materials Project in space group P4/mmm."]}, "run_times": {"this_property": ["Our DFT code, r²SCAN single point with electric field gradients (12 atoms, 1,260 k-points, spin-polarised): 7.7 min on 16 vCPUs (Intel Xeon).", "Our DFT code, r²SCAN single point with electric field gradients on a coarser k-mesh as a check (12 atoms, 630 k-points, spin-polarised): 3.9 min on 16 vCPUs (Intel Xeon).", "Our DFT code, r²SCAN single point (12 atoms, 630 k-points, spin-polarised): 3.3 min on 16 vCPUs (AMD EPYC).", "Together these used 4.0 vCPU-hours."]}}